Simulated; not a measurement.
{"formula": "Pd3AuSb6Te2", "space_group": "R-3", "property": "optical response and colour of a metal", "method": {"name": "r²SCAN", "program": "dft", "known_error": "In our tests on 21 metals, its reflectance near 633 nm missed the measured one by 4 percentage points in the median, but by 19 to 28 in copper, TiN and AuAl₂, and in an earlier test by 38 in VN."}, "notes": ["The spectrum is that of independent particles, without local fields or spin–orbit coupling. The free electrons' damping isn't calculated, but taken as 0.1 eV. The transitions between bands are smeared by 0.1 eV, and their lifetimes, which would smooth peaks and dips, are left out.", "A reflectance is a flat surface's at normal incidence, and the colour is that of its mirror reflection in daylight. They and ε are means over polarisations. The film is free-standing and has that mean ε, and the sunlight is AM1.5G. The sphere is far smaller than the wavelength, and a value for a range is a mean over photon energy. The dip is the lowest clear local minimum from 390 to 750 nm, and its place is only rough.", "The lowest plasmon is taken as the first energy at which ε₁ rises through zero with an ε₂ under 2, or under 5 if that zero is sharp. The strongest peak of energy loss can lie far higher. Over 8 eV ε₁ often grazes zero, so the plasmon can be many eV wide, and another zero could have counted. Its energy hasn't been tested against measurement."], "values": {"unscreened_plasma_energy_of_free_electrons_eV": 3.88, "least_unscreened_plasma_energy_over_polarisations_eV": 3.8, "polarisation_of_plasmon_and_onset": "none, as they are those of the mean ε", "lowest_plasmon_eV": 16.26, "interband_onset_eV": null, "reflectance_percent": {"450 nm": 60, "550 nm": 61, "633 nm": 61, "650 nm": 60}, "permittivity_at_633_nm": {"ε1": -0.73, "ε2": 31}, "dip_in_reflectance": {"wavelength_nm": 720, "reflectance_percent": 58}, "interband_ε2": {"0.5 eV": 50, "0.75 eV": 39, "1 eV": 42, "1.25 eV": 37, "1.5 eV": 30, "2 eV": 30, "3 eV": 19, "5 eV": 6.1}, "plasmonic_quality_−ε1/ε2_at_633_nm": 0.02, "colour_CIELAB": {"L*": 82, "a*": 0, "b*": 1, "C*": 1}, "sunlight_absorbed_by_an_opaque_piece_percent": 38, "daylight_through_a_10_nm_film_percent": 16, "width_of_hyperbolic_range_eV": 0.0, "absorption_of_a_small_sphere_in_water_um2_per_um3": {"400 to 700 nm": 11, "700 to 1350 nm": 4.2}, "mean_interband_ε2_from_800_to_2500_nm": 39}, "structure": {"cell": {"a": 9.352, "c": 11.415}, "sites": [["Pd", "9d", 0.5, 0, 0.5], ["Au", "3b", 0, 0, 0.5], ["Sb", "18f", 0.0004, 0.2543, 0.627], ["Te", "6c", 0, 0, 0.1323]], "relaxed_in": "r²SCAN", "starting_structure": "a calculated one, made by putting other elements into a structure from the Materials Project or the Crystallography Open Database and relaxing it with the learned potential PET-OMat"}, "ground_state": {"method": "r²SCAN", "program": "dft", "energy_above_hull_meV_per_atom": 46, "magnetic_order": "none"}, "notes_on_the_results": {"notes": ["The free electrons' plasma energy is 3.88 eV (3.9 across c and 3.8 along c). The mean ε₁ first rises through zero at 0.78 eV, but with an ε₂ of 42 that is too damped to count as a plasmon. The lowest zero that is sharp, or has little loss, is the plasmon at 16.26 eV.", "The mean ε₂ of the transitions between bands is already over 1 at 0.3 eV, the lowest energy that is looked at, so no onset is given. A clear window, in which it stays under 1 just above the plasmon, is looked for only where the plasmon lies under 5 eV.", "At 633 nm, depending on the polarisation, it reflects 60% across c and 63% along c, a contrast of 3 points.", "The absorption of a small sphere of it in water has no strong, clear peak between 0.5 and 5 eV, but rises to 85 μm² per μm³ by 5 eV. The sphere's plasmon needs ε₁ near −3.5 and a small ε₂.", "From 1.28 eV to 1.57 eV, ε₁ is negative for one polarisation and positive for another, and that is the widest of several such stretches. But to count as hyperbolic it has to be larger in size than ε₂ in both, and no such range is 0.05 eV wide. Within that stretch it comes nearest at 1.39 eV, where ε is −1.9 + 34i across c and 1.9 + 35i along c."]}, "run_times": {"this_property": ["r²SCAN single point with independent-particle optics (12 atoms, 250 k-points, 196 bands, k·p interpolation between the k-points): 81 s on 16 vCPUs (AMD EPYC)."]}}